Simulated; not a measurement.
{"formula": "NaMnSn2Cl8", "space_group": "P2/m", "property": "band gap", "method": {"name": "HSE06, without phonons or spin–orbit coupling", "program": "dft", "known_error": "In our tests HSE06 left no gap in two magnets that are measured to have one of about 1 eV or more."}, "notes": ["The calculation keeps the crystal's symmetry, so it could miss a gap that needs orbitals or charges to order, or atoms to pair.", "The remaining notes are on the crystal's structure and ground state.", "r²SCAN+U+rVV10 can choose the wrong magnetic order, or give one to a crystal that really has none."], "caution": "The crystal's structure or ground state is in some doubt; see the notes after the results.", "structure": {"cell": {"a": 6.081, "b": 8.11, "c": 6.346, "beta": 91.65}, "sites": [["Na", "1a", 0, 0, 0], ["Mn", "1b", 0, 0.5, 0], ["Sn", "2l", 0.5, 0.254, 0.5], ["Cl", "2m", 0.2701, 0, 0.6564], ["Cl", "2n", 0.2409, 0.5, 0.6813], ["Cl", "4o", 0.2285, 0.2709, 0.1572]], "relaxed_in": "r²SCAN+U+rVV10 (U = 1.7 eV on Mn)", "starting_structure": "a calculated one from the Alexandria database"}, "values": {"band_gap_eV": 0.0, "sizes_of_the_largest_moments_within_atomic_spheres_μB": {"Mn": 4.42, "Sn": 0.1}}, "ground_state": {"method": "r²SCAN+U+rVV10", "program": "dft", "energy_above_hull_meV_per_atom": 104, "band_gap_eV": 0.0, "band_gap_with_spin_orbit_eV": 0.0, "magnetic_order": "antiferromagnetic", "kind_of_order_is_decided_in_this_method": false}, "notes_on_the_results": {"notes": ["The remaining notes are on the crystal's structure and ground state.", "The crystal's relaxation began in space group P-1 with 12 atoms in the primitive cell, and ended within 0.03 Å of the higher symmetry of space group P2/m.", "The magnetic order is undecided, since the lowest states are too close to rank with confidence.", "The ground state's Fermi level lies about 0.4 eV below a gap of about 2.6 eV, with 2 holes between them for every 24 atoms.", "The crystal comes out as a metal with its U, which suits insulators: a U favours moments, and an order of charges or orbitals that would open a gap can be missed."]}, "run_times": {"this_property": ["HSE06 single point with band energies, 2 runs (24 atoms, 18 k-points, bands at 12 k-points, spin-polarised): 2.1 to 2.4 min each on 32 vCPUs (Intel Xeon).", "PBEsol+U single point, 2 runs (24 atoms, 9 k-points, spin-polarised): 20 to 23 s each on 4 vCPUs (Intel Xeon).", "PBEsol+U search for the lowest filling of the orbitals (24 atoms, 9 k-points, spin-polarised, light settings): 76 s on 4 vCPUs (Intel Xeon).", "Together these used 2.5 vCPU-hours."]}}